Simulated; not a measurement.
{"formula": "AuSb", "space_group": "Cmcm", "property": "Bader charges", "method": {"name": "r²SCAN+rVV10, with Bader's analysis of the density", "program": "our DFT code", "known_error": "In our tests on over 100 crystals, our DFT code's and VASP's mean charges of an element differed by 0.01 e in the median, and by about 0.3 e at most, in perchlorates, where our DFT code's match a calculation with all the electrons."}, "notes": ["A Bader charge is not an oxidation state: in a salt it's usually smaller, and in an alloy it also counts how the atoms share the space.", "Our own script averages the atoms' charges, and gives any maximum of the density on a bond between two like atoms of a non-metal or metalloid to those atoms.", "Electrons between the atoms, as in an electride, count as an atom's unless the density has a maximum there.", "The values leave out spin–orbit coupling."], "caution": "The crystal's structure or ground state is in some doubt; see the notes after the results.", "values": {"mean_charges_e": {"Au": -0.53, "Sb": 0.53}, "mean_basin_volumes_Å3": {"Au": 22.8, "Sb": 24.6}}, "structure": {"cell": {"a": 5.491, "b": 7.608, "c": 4.545}, "sites": [["Au", "4c", 0, 0.1062, 0.25], ["Sb", "4c", 0, 0.6948, 0.25]], "relaxed_in": "r²SCAN+rVV10", "starting_structure": "a calculated one from the Alexandria database"}, "ground_state": {"method": "r²SCAN+rVV10", "program": "our DFT code", "energy_above_hull_meV_per_atom": 58, "magnetic_order": "none"}, "notes_on_the_results": {"notes": ["The remaining notes are on the crystal's structure and ground state.", "Another structure of this formula, one from Alexandria in space group Fm-3m, lies 26 meV per atom below the crystal."]}, "run_times": {"this_property": ["Our DFT code, r²SCAN+rVV10 single point with Bader charges (4 atoms, 2,352 k-points): 12 s on 16 vCPUs (Intel Xeon)."]}}